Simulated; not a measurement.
{"formula": "K2PmScSe4", "space_group": "P2/m", "property": "band gap", "method": {"name": "HSE06, without phonons or spin–orbit coupling", "program": "our DFT code", "known_error": "In our tests on six semiconductors with 4f electrons in the core, HSE06's gap was narrower than the measured one, mostly an edge of absorption, by 0.35 eV on average and by up to 0.6."}, "notes": ["Real 4f levels can lie within the gap, and absorb light below it.", "Coordinates of k are in the reciprocal axes of the conventional cell.", "The remaining notes are on the crystal's structure and ground state.", "Pm is calculated as trivalent, with its 4f electrons held in the core, so their moment and levels are left out. Its PAW file is pslibrary's, regenerated with an added f projector that was set by agreement with VASP."], "values": {"band_gap_eV": 2.37, "gap_type": "indirect, but nearly direct", "valence_top_at": "Γ", "conduction_bottom_at": "zone-boundary point k = (0.5, 0.5, −0.5)", "least_direct_gap_eV": 2.39, "least_direct_gap_at": "Γ"}, "structure": {"cell": {"a": 7.165, "b": 4.133, "c": 7.915, "beta": 107.52}, "sites": [["K", "1a", 0, 0, 0], ["K", "1e", 0.5, 0.5, 0], ["Pm", "1f", 0, 0.5, 0.5], ["Sc", "1g", 0.5, 0, 0.5], ["Se", "2m", 0.253, 0, 0.7087], ["Se", "2n", 0.2817, 0.5, 0.2991]], "relaxed_in": "r²SCAN+rVV10", "starting_structure": "a calculated one from the Alexandria database"}, "ground_state": {"method": "r²SCAN+rVV10", "program": "our DFT code", "energy_above_hull_meV_per_atom": 22, "band_gap_eV": 1.82, "magnetic_order_without_4f_moments": "none"}, "run_times": {"this_property": ["Our DFT code, HSE06 single point with band energies (8 atoms, 50 k-points, bands at 5 k-points): 60 s on 16 vCPUs (AMD EPYC)."]}}